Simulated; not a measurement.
{"case": "B in place of Ge at the interface of GaAs on Ge(110)", "method": "The results below are calculated by density functional theory, and not measured. Each follows the name of its functional. The learned potential PET-MAD relaxed 165 starting structures. From its lowest and displacements of the best, r²SCAN in our DFT code (PAW, 500 eV, Gaussian smearing of 0.1 eV) relaxed 14 to 0.02 eV/Å on a shifted 3×2 k-mesh, and gave the listed sites' values on 8×6. The cell keeps the clean superlattice's size. HSE06, also in our DFT code, ran on the whole cell at r²SCAN's structures. Its value is its difference from r²SCAN on 3×2, added to r²SCAN's. Taking that on 2×2 instead moves the energies and shifts that are given by up to 0.01 eV. Band edges are the bulk crystal's in the same functional, placed in the cell by the potential at its atoms. A site has spin only where a moment is given. Nothing has spin–orbit coupling.", "check_against_measurements": "Eight partition energies, of B, P and As between Si or Ge and SiGe and of Be and Zn at junctions on GaAs and InP, were compared with values worked out from measured concentrations, after scaling to the measured alloy where that differed. r²SCAN had the preferred side right in all eight and missed them by 0.05 eV (root mean square), and HSE06 by 0.07 eV, against 0.12 eV for guessing no preference. Arsenic was tested only against Ge, and the values on Si are means over two ordered alloys, of which that with 25% Ge gave P no preference. No measurement tested the segregation energies to the interface itself, the shifts, the offsets, any interstitial, any other dopant or host, or any other sort of junction.", "numerical_checks": "In 13 cases at such junctions, r²SCAN single points in VASP came within 0.02 eV of our DFT code's for one segregation energy each and any shift, and a finer k-mesh moved those by up to 0.02 eV. A longer search found no lower site for that energy. In eight more, with Li, Na, Cu, Br, Tl, Pb, Sc and Cd, r²SCAN in VASP came within 0.03 eV.", "limits": "This is one ordered interface at 0 K, with one dopant atom in each cell. It has no steps, dislocations, vacancies, clusters or second phases, which can dominate a real sample, and nothing tests whether so much of the dopant would dissolve.", "interface": "Calculated figures here are r²SCAN's, unless another method is named. The cell is a coherent (110) superlattice of 28 Å of Ge and 28 Å of GaAs, in the diamond and zinc-blende structures, at r²SCAN's lattice constant of Ge (a = 5.676 Å). The GaAs is stretched by 0.2% in the plane. Each interface has as many Ge–Ga as Ge–As bonds, and so is neutral. The atoms and the period were relaxed in r²SCAN from the ideal lattice's sites. No intermixed or stepped interface was tried, and there are no dislocations.", "definitions": "The segregation energy is that of the cell with B on the lowest site found at the interface, less that with it on the lowest found in one side's interior, both in place of Ge. It is negative where the dopant prefers the interface, which reaches from about 4.0 Å under the boundary to 4.0 Å over it. The boundary is the height at which Ge, below, meets GaAs. The energies in sites count from that lowest site at the interface. Every cell is neutral and has one dopant, so in an interior too the dopants form a sheet. Its carriers can pass to the other side, 1 to 2 nm away, so that reference isn't a bulk crystal's at a set Fermi level. The shift is the rise that the dopant gives to the bands of GaAs against those of Ge, from the electrostatic potential at each side's deep atoms, followed along its slope to the boundary. Only one of the cell's two interfaces is doped. An offset is the edge of GaAs less that of Ge. B was also tried as an interstitial, with DFT only where the potential put that near the lowest. Sites that replace different atoms are compared at the chemical potentials that the crystals Ge and GaAs set. It wasn't tried in place of As or Ga, where it may lie lower.", "warnings": ["There is no value at a lower density, so how far the results are from a lone dopant's is untested."], "dopant_density_in_1e14_per_cm2": 1.46, "segregation_energy_eV": {"from the interior of Ge": {"r2SCAN": 0.04, "HSE06": 0.04}}, "band_offset_shift_eV": {"r2SCAN": null, "HSE06": null}, "lowest_site_at_the_interface": {"relaxed_in": "r2SCAN", "place": "the second atomic layer of Ge", "sort": "in place of Ge", "height_over_the_boundary_A": -3.0, "neighbours": "4 Ge at 2.14 to 2.16 Å", "replaces_atom": 73}, "band_offsets_eV": {"r2SCAN": {"clean": {"valence": -0.52, "conduction": 0.06}}, "HSE06": {"clean": {"valence": -0.56, "conduction": 0.02}}}, "sites": [{"relaxed_in": "r2SCAN", "place": "the interior of Ge", "sort": "in place of Ge", "height_over_the_boundary_A": -15.0, "neighbours": "4 Ge at 2.15 to 2.16 Å", "replaces_atom": 37, "counts_as_the_interface": false, "energy_eV": {"r2SCAN": -0.04, "HSE06": -0.04}}, {"relaxed_in": "r2SCAN", "place": "the fourth atomic layer of Ge", "sort": "in place of Ge", "height_over_the_boundary_A": -7.0, "neighbours": "4 Ge at 2.14 to 2.16 Å", "replaces_atom": 64, "counts_as_the_interface": false, "energy_eV": {"r2SCAN": -0.03}}, {"relaxed_in": "r2SCAN", "place": "the second atomic layer of Ge", "sort": "in place of Ge", "height_over_the_boundary_A": -3.0, "neighbours": "4 Ge at 2.14 to 2.16 Å", "replaces_atom": 76, "counts_as_the_interface": true, "energy_eV": {"r2SCAN": 0.01, "HSE06": 0.01}, "band_offset_shift_eV": {"r2SCAN": null, "HSE06": null}}, {"relaxed_in": "r2SCAN", "place": "the second atomic layer of Ge", "sort": "in place of Ge", "height_over_the_boundary_A": -3.0, "neighbours": "4 Ge at 2.14 to 2.16 Å", "replaces_atom": 73, "counts_as_the_interface": true, "energy_eV": {"r2SCAN": 0.0, "HSE06": 0.0}, "band_offset_shift_eV": {"r2SCAN": null, "HSE06": null}}, {"relaxed_in": "r2SCAN", "place": "the first atomic layer of Ge", "sort": "in place of Ge", "height_over_the_boundary_A": -1.0, "neighbours": "3 Ge at 2.13 to 2.15 Å and 1 Ga at 2.15 Å", "replaces_atom": 79, "counts_as_the_interface": true, "energy_eV": {"r2SCAN": 0.02}, "band_offset_shift_eV": {"r2SCAN": null}}, {"relaxed_in": "r2SCAN", "place": "the first atomic layer of Ge", "sort": "in place of Ge", "height_over_the_boundary_A": -1.0, "neighbours": "1 As at 2.14 Å and 3 Ge at 2.15 to 2.16 Å", "replaces_atom": 82, "counts_as_the_interface": true, "energy_eV": {"r2SCAN": 0.06}, "band_offset_shift_eV": {"r2SCAN": null}}], "change_in_an_electrons_potential_energy": {"about": "In r²SCAN, with the dopant on that lowest site: the median over the other atoms in slices of 4 Å, against the deep atoms of Ge.", "height_over_the_boundary_A": [-26, -22, -18, -14, -10, -6, -2, 2, 6, 10, 14, 18, 22, 26], "eV": [-0.07, -0.08, -0.07, -0.03, 0.05, 0.2, 0.29, 0.21, 0.15, 0.1, 0.06, 0.02, -0.02, -0.05]}, "why_null": ["For r²SCAN's shift, HSE06's shift and a shift in sites: the doped cell has a partly filled band or bent bands, so that the shift depends on where it's read."], "structures": {"about": "Cartesian positions in Å, both relaxed in r²SCAN. The doped one has the lowest site at the interface, and began from PET-MAD's relaxed structure. Atoms count from 1.", "cell": [[6.9517, 0.0, 0.0], [0.0, 9.8311, 0.0], [0.0, 0.0, 56.123]], "boundary_z": 27.78, "clean": ["Ge 0.019 -0.013 0.738", "Ge 2.336 3.264 0.738", "Ge 4.653 6.541 0.738", "Ge 4.656 8.997 0.683", "Ge 0.021 2.443 0.683", "Ge 2.338 5.720 0.683", "Ge 1.227 8.964 2.706", "Ge 3.544 2.410 2.706", "Ge 5.861 5.687 2.706", "Ge 3.544 -0.049 2.719", "Ge 5.862 3.228 2.719", "Ge 1.227 6.505 2.719", "Ge 4.695 8.970 4.725", "Ge 0.060 2.416 4.725", "Ge 2.377 5.693 4.725", "Ge 0.061 -0.043 4.710", "Ge 2.378 3.234 4.710", "Ge 4.695 6.511 4.710", "Ge 3.538 -0.044 6.728", "Ge 5.855 3.233 6.728", "Ge 1.221 6.511 6.728", "Ge 1.220 8.970 6.718", "Ge 3.537 2.415 6.718", "Ge 5.854 5.692 6.718", "Ge 0.062 -0.043 8.726", "Ge 2.379 3.234 8.726", "Ge 4.696 6.511 8.726", "Ge 4.695 8.970 8.732", "Ge 0.061 2.416 8.732", "Ge 2.378 5.693 8.733", "Ge 1.219 8.970 10.732", "Ge 3.537 2.416 10.732", "Ge 5.854 5.693 10.732", "Ge 3.538 -0.043 10.737", "Ge 5.855 3.234 10.737", "Ge 1.220 6.511 10.737", "Ge 4.695 8.970 12.743", "Ge 0.060 2.416 12.743", "Ge 2.378 5.693 12.743", "Ge 0.061 -0.044 12.738", "Ge 2.379 3.234 12.738", "Ge 4.696 6.511 12.738", "Ge 3.537 -0.043 14.748", "Ge 5.854 3.234 14.748", "Ge 1.220 6.511 14.748", "Ge 1.219 8.970 14.744", "Ge 3.536 2.416 14.744", "Ge 5.853 5.693 14.744", "Ge 0.061 -0.043 16.750", "Ge 2.378 3.234 16.750", "Ge 4.696 6.511 16.750", "Ge 4.695 8.970 16.755", "Ge 0.060 2.416 16.755", "Ge 2.377 5.693 16.755", "Ge 1.218 8.970 18.755", "Ge 3.536 2.416 18.755", "Ge 5.853 5.693 18.755", "Ge 3.537 -0.043 18.761", "Ge 5.854 3.234 18.761", "Ge 1.219 6.511 18.761", "Ge 4.695 8.970 20.769", "Ge 0.060 2.416 20.769", "Ge 2.377 5.693 20.769", "Ge 0.061 -0.043 20.759", "Ge 2.378 3.234 20.759", "Ge 4.696 6.511 20.759", "Ge 3.536 -0.043 22.777", "Ge 5.853 3.234 22.777", "Ge 1.218 6.511 22.777", "Ge 1.218 8.970 22.762", "Ge 3.535 2.416 22.762", "Ge 5.852 5.694 22.762", "Ge 0.068 -0.048 24.769", "Ge 2.385 3.229 24.769", "Ge 4.702 6.506 24.769", "Ge 4.702 8.964 24.782", "Ge 0.067 2.410 24.782", "Ge 2.384 5.687 24.782", "Ge 1.179 8.997 26.805", "Ge 3.496 2.443 26.805", "Ge 5.813 5.721 26.805", "Ge 3.494 -0.013 26.750", "Ge 5.811 3.264 26.750", "Ge 1.176 6.541 26.750", "As 4.599 9.035 28.805", "As -0.036 2.481 28.805", "As 2.282 5.759 28.805", "Ga -0.019 0.012 28.759", "Ga 2.298 3.289 28.759", "Ga 4.615 6.566 28.759", "Ga 3.405 0.049 30.794", "Ga 5.722 3.326 30.794", "Ga 1.087 6.603 30.794", "As 1.091 9.059 30.805", "As 3.408 2.505 30.805", "As 5.725 5.782 30.805", "Ga -0.062 0.042 32.807", "Ga 2.255 3.319 32.807", "Ga 4.572 6.596 32.807", "As 4.573 9.054 32.792", "As -0.061 2.500 32.792", "As 2.256 5.777 32.792", "As 1.098 9.054 34.805", "As 3.415 2.500 34.805", "As 5.732 5.777 34.805", "Ga 3.414 0.042 34.797", "Ga 5.731 3.319 34.797", "Ga 1.097 6.596 34.797", "As 4.574 9.053 36.799", "As -0.061 2.499 36.799", "As 2.257 5.776 36.800", "Ga -0.061 0.042 36.806", "Ga 2.256 3.319 36.806", "Ga 4.573 6.596 36.806", "Ga 3.414 0.042 38.802", "Ga 5.732 3.319 38.802", "Ga 1.097 6.596 38.802", "As 1.098 9.053 38.806", "As 3.416 2.499 38.806", "As 5.733 5.776 38.806", "Ga -0.061 0.042 40.807", "Ga 2.256 3.319 40.807", "Ga 4.573 6.596 40.807", "As 4.574 9.053 40.804", "As -0.060 2.499 40.804", "As 2.257 5.776 40.804", "As 1.098 9.053 42.808", "As 3.416 2.499 42.808", "As 5.733 5.776 42.808", "Ga 3.415 0.042 42.805", "Ga 5.732 3.319 42.805", "Ga 1.097 6.596 42.805", "As 4.574 9.053 44.806", "As -0.060 2.499 44.806", "As 2.257 5.776 44.806", "Ga -0.061 0.042 44.810", "Ga 2.256 3.319 44.810", "Ga 4.573 6.596 44.810", "Ga 3.414 0.042 46.806", "Ga 5.732 3.319 46.806", "Ga 1.097 6.596 46.806", "As 1.098 9.054 46.812", "As 3.415 2.500 46.812", "As 5.733 5.777 46.812", "Ga -0.062 0.042 48.815", "Ga 2.255 3.319 48.815", "Ga 4.573 6.596 48.815", "As 4.574 9.054 48.806", "As -0.061 2.500 48.806", "As 2.257 5.777 48.806", "As 1.098 9.054 50.819", "As 3.415 2.500 50.820", "As 5.732 5.777 50.820", "Ga 3.414 0.043 50.805", "Ga 5.731 3.320 50.805", "Ga 1.097 6.597 50.805", "As 4.567 9.059 52.807", "As -0.068 2.505 52.807", "As 2.250 5.782 52.807", "Ga -0.071 0.049 52.818", "Ga 2.246 3.326 52.818", "Ga 4.564 6.603 52.818", "Ga 3.457 0.012 54.852", "Ga 5.774 3.289 54.852", "Ga 1.140 6.566 54.852", "As 1.124 9.036 54.806", "As 3.441 2.481 54.806", "As 5.758 5.758 54.806"], "doped": ["Ge 0.027 -0.001 0.733", "Ge 2.344 3.276 0.732", "Ge 4.661 6.553 0.732", "Ge 4.663 9.011 0.679", "Ge 0.028 2.457 0.678", "Ge 2.346 5.734 0.678", "Ge 1.231 8.978 2.711", "Ge 3.548 2.424 2.709", "Ge 5.865 5.701 2.709", "Ge 3.550 -0.035 2.720", "Ge 5.867 3.242 2.719", "Ge 1.233 6.519 2.719", "Ge 4.696 8.985 4.735", "Ge 0.061 2.431 4.734", "Ge 2.379 5.708 4.734", "Ge 0.063 -0.029 4.720", "Ge 2.380 3.248 4.718", "Ge 4.698 6.525 4.718", "Ge 3.537 -0.028 6.743", "Ge 5.854 3.249 6.741", "Ge 1.220 6.526 6.742", "Ge 1.218 8.985 6.737", "Ge 3.535 2.431 6.734", "Ge 5.853 5.708 6.734", "Ge 0.058 -0.028 8.751", "Ge 2.375 3.250 8.745", "Ge 4.692 6.526 8.746", "Ge 4.690 8.986 8.755", "Ge 0.056 2.432 8.752", "Ge 2.373 5.709 8.753", "Ge 1.211 8.987 10.767", "Ge 3.529 2.432 10.759", "Ge 5.847 5.709 10.759", "Ge 3.531 -0.027 10.766", "Ge 5.848 3.250 10.761", "Ge 1.214 6.528 10.762", "Ge 4.684 8.987 12.779", "Ge 0.051 2.432 12.773", "Ge 2.368 5.710 12.774", "Ge 0.053 -0.027 12.783", "Ge 2.369 3.252 12.769", "Ge 4.687 6.528 12.770", "Ge 3.526 -0.025 14.792", "Ge 5.843 3.251 14.783", "Ge 1.209 6.529 14.785", "Ge 1.206 8.988 14.802", "Ge 3.524 2.433 14.780", "Ge 5.842 5.710 14.781", "Ge 0.049 -0.026 16.823", "Ge 2.366 3.251 16.791", "Ge 4.684 6.532 16.791", "Ge 4.680 8.990 16.806", "Ge 0.048 2.431 16.792", "Ge 2.367 5.709 16.793", "Ge 1.203 8.988 18.847", "Ge 3.523 2.435 18.801", "Ge 5.845 5.708 18.794", "Ge 3.524 -0.027 18.826", "Ge 5.840 3.254 18.799", "Ge 1.209 6.534 18.804", "Ge 4.683 8.981 20.839", "Ge 0.053 2.418 20.795", "Ge 2.366 5.734 20.817", "Ge 0.064 -0.034 20.890", "Ge 2.358 3.270 20.806", "Ge 4.696 6.519 20.812", "Ge 3.527 -0.039 22.869", "Ge 5.878 3.201 22.836", "Ge 1.200 6.603 22.821", "Ge 1.129 9.078 23.024", "Ge 3.556 2.411 22.767", "Ge 5.882 5.666 22.796", "B 0.083 -0.023 24.754", "Ge 2.351 3.212 24.754", "Ge 4.727 6.592 24.755", "Ge 5.000 9.079 24.747", "Ge 0.099 2.126 24.748", "Ge 2.407 5.692 24.749", "Ge 1.111 9.105 26.490", "Ge 3.542 2.437 26.742", "Ge 5.864 5.688 26.718", "Ge 3.510 -0.011 26.619", "Ge 5.866 3.227 26.655", "Ge 1.178 6.628 26.667", "As 4.625 9.041 28.683", "As 0.002 2.485 28.728", "As 2.309 5.799 28.702", "Ga 0.027 0.017 28.589", "Ga 2.322 3.323 28.673", "Ga 4.653 6.571 28.669", "Ga 3.440 0.057 30.684", "Ga 5.759 3.339 30.713", "Ga 1.127 6.621 30.707", "As 1.122 9.073 30.670", "As 3.445 2.519 30.715", "As 5.765 5.793 30.721", "Ga -0.024 0.053 32.691", "Ga 2.294 3.331 32.722", "Ga 4.610 6.611 32.723", "As 4.607 9.069 32.697", "As -0.022 2.511 32.712", "As 2.294 5.789 32.709", "As 1.131 9.067 34.708", "As 3.451 2.512 34.729", "As 5.768 5.789 34.728", "Ga 3.450 0.054 34.709", "Ga 5.769 3.330 34.719", "Ga 1.134 6.609 34.716", "As 4.607 9.066 36.722", "As -0.026 2.512 36.729", "As 2.290 5.790 36.728", "Ga -0.026 0.053 36.718", "Ga 2.291 3.331 36.732", "Ga 4.608 6.608 36.731", "Ga 3.447 0.053 38.730", "Ga 5.765 3.330 38.735", "Ga 1.130 6.608 38.733", "As 1.129 9.067 38.732", "As 3.447 2.512 38.740", "As 5.764 5.789 38.740", "Ga -0.031 0.053 40.740", "Ga 2.286 3.331 40.745", "Ga 4.603 6.608 40.745", "As 4.602 9.066 40.742", "As -0.032 2.512 40.745", "As 2.285 5.789 40.744", "As 1.124 9.067 42.752", "As 3.441 2.512 42.756", "As 5.759 5.789 42.756", "Ga 3.442 0.054 42.748", "Ga 5.759 3.331 42.750", "Ga 1.125 6.608 42.750", "As 4.597 9.066 44.759", "As -0.037 2.512 44.760", "As 2.280 5.789 44.760", "Ga -0.036 0.054 44.760", "Ga 2.281 3.331 44.762", "Ga 4.598 6.608 44.762", "Ga 3.437 0.054 46.764", "Ga 5.754 3.331 46.765", "Ga 1.120 6.608 46.765", "As 1.119 9.067 46.772", "As 3.436 2.513 46.773", "As 5.753 5.790 46.773", "Ga -0.042 0.054 48.780", "Ga 2.275 3.331 48.781", "Ga 4.593 6.608 48.781", "As 4.592 9.067 48.774", "As -0.043 2.513 48.775", "As 2.275 5.790 48.775", "As 1.113 9.067 50.795", "As 3.431 2.513 50.795", "As 5.748 5.790 50.795", "Ga 3.431 0.054 50.778", "Ga 5.749 3.331 50.779", "Ga 1.114 6.608 50.778", "As 4.580 9.072 52.789", "As -0.055 2.518 52.789", "As 2.263 5.795 52.789", "Ga -0.056 0.061 52.798", "Ga 2.261 3.338 52.798", "Ga 4.578 6.615 52.798", "Ga 3.469 0.024 54.840", "Ga 5.786 3.301 54.839", "Ga 1.151 6.578 54.839", "As 1.134 9.049 54.797", "As 3.451 2.494 54.796", "As 5.768 5.771 54.796"]}, "run_times": ["r²SCAN relaxation in our DFT code, 15 runs (168 atoms): 237 to 641 s each on 16 vCPUs (AMD EPYC, Intel Xeon).", "search of the dopant's sites with the learned potential PET-MAD (168 atoms): 462 s on 16 vCPUs (AMD EPYC).", "r²SCAN single point in our DFT code, 14 runs (168 atoms): 93 to 534 s each on 16 vCPUs (AMD EPYC).", "r²SCAN single point in our DFT code, 7 runs (168 atoms): 573 to 683 s each on 32 vCPUs (AMD EPYC).", "HSE06 single point in our DFT code, 4 runs (168 atoms): 229 to 418 s each on 60 vCPUs (AMD EPYC, Intel Xeon).", "HSE06 single point in our DFT code, 4 runs (168 atoms): 181 to 381 s each on 32 vCPUs (AMD EPYC, Intel Xeon).", "r²SCAN band edges of a bulk crystal in our DFT code, 4 runs (2 atoms): 4 to 11 s each on 16 vCPUs (AMD EPYC).", "HSE06 band edges of a bulk crystal in our DFT code, 2 runs (2 atoms): 6 to 10 s each on 16 vCPUs (AMD EPYC)."]}